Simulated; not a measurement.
{"formula": "CaIrBO5", "space_group": "P-1", "property": "phonon spectrum", "method": {"name": "harmonic phonons by finite displacements in r²SCAN", "program": "Our DFT code for the forces and phonopy 4.13 for the interpolation, with our own scripts for the force constants and sums", "known_error": "In our tests of r²SCAN, 11 of 136 crystals with a measured structure had an imaginary mode, and in 7 crystals whose lowest mode was at 20i to 73i cm⁻¹, VASP's lay within 9 cm⁻¹ of it."}, "notes": ["The force constants are from frozen waves at 8 distinct wavevectors, on a superlattice that is at least 10 Å across. The softest waves were calculated again with more k-points.", "The electrons are smeared by 0.15 eV, which weakens any anomaly that comes from the Fermi surface.", "The zone's boundary is listed only where a wave doubles the cell.", "The k-points can move a metal's low modes far: in our tests a denser mesh raised one by half in one metal, and made a large imaginary one real in another.", "The spectrum is that of this magnetic state, and weak moments that the real metal lacks could hide an instability.", "The dispersion's lines are in the reciprocal axes of the conventional cell, and run from Γ up to the wave that doubles the primitive cell. A point with * is interpolated, which is least sure for the lowest branches, and can make a real mode imaginary.", "A negative frequency is an imaginary one.", "Wavevectors q are in the reciprocal axes of the conventional cell.", "The values leave out spin–orbit coupling.", "The remaining notes are on the crystal's structure and ground state.", "Without a U, r²SCAN can turn an insulating oxide or halide with moments into a metal.", "The magnetic orders were compared without spin–orbit coupling, which is strong on Ir, and can change which is lowest.", "r²SCAN can give a metal moments that are too large, or that the real one lacks, and can choose the wrong order."], "caution": "Some of these results are doubtful; see the notes after them.", "values": {"has_imaginary_modes": true, "most_imaginary_frequency_cm-1": -42, "most_imaginary_at": "q = (0, 1/2, 1/2)", "highest_frequency_cm-1": 942, "optical_frequencies_at_gamma_cm-1": [92, 101, 145, 167, 170, 209, 222, 246, 251, 260, 278, 294, 323, 335, 337, 341, 350, 363, 385, 385, 404, 413, 419, 436, 474, 485, 494, 538, 541, 564, 585, 631, 651, 652, 658, 676, 676, 751, 758, 780, 781, 848, 849, 910, 935], "frequencies_at_zone_boundary_cm-1": {"q = (0, 1/2, 1/2)": [-42, 75, 87, 100, 129, 151, 156, 159, 214, 221, 236, 245, 260, 266, 276, 288, 293, 312, 337, 355, 362, 363, 380, 405, 408, 416, 416, 451, 460, 516, 538, 546, 558, 572, 612, 649, 649, 659, 660, 693, 732, 745, 756, 796, 849, 854, 923, 930], "q = (1/2, 1/2, 1/2)": [48, 79, 86, 129, 131, 146, 160, 170, 188, 194, 242, 245, 254, 274, 288, 291, 319, 337, 340, 354, 365, 379, 384, 398, 399, 406, 429, 443, 468, 516, 543, 552, 558, 573, 626, 631, 647, 650, 673, 675, 736, 744, 778, 801, 848, 850, 916, 926], "q = (1/2, 0, 1/2)": [57, 93, 116, 120, 128, 141, 157, 170, 208, 221, 238, 245, 253, 272, 286, 288, 301, 323, 334, 353, 373, 376, 383, 412, 415, 426, 448, 450, 460, 507, 544, 551, 558, 578, 635, 638, 640, 664, 670, 676, 729, 755, 773, 799, 841, 852, 907, 942], "q = (0, 0, 1/2)": [58, 90, 91, 95, 111, 116, 146, 150, 226, 227, 236, 250, 256, 257, 298, 304, 324, 337, 342, 349, 354, 372, 386, 393, 411, 413, 455, 456, 457, 502, 540, 551, 567, 568, 635, 650, 660, 660, 662, 678, 719, 755, 760, 794, 846, 850, 912, 934], "q = (0, 1/2, 0)": [65, 76, 103, 107, 122, 143, 170, 181, 202, 205, 227, 244, 256, 282, 299, 310, 312, 329, 335, 355, 371, 374, 392, 395, 415, 423, 430, 459, 467, 516, 533, 535, 563, 576, 620, 640, 644, 667, 677, 678, 740, 755, 780, 782, 845, 861, 914, 936], "q = (1/2, 1/2, 0)": [81, 105, 106, 108, 143, 162, 165, 169, 204, 208, 215, 240, 247, 272, 298, 307, 318, 322, 348, 359, 365, 390, 398, 408, 410, 423, 425, 462, 483, 506, 532, 542, 554, 578, 620, 630, 649, 652, 660, 694, 760, 767, 773, 781, 846, 855, 912, 929], "q = (1/2, 0, 0)": [83, 94, 96, 110, 118, 147, 176, 196, 200, 212, 226, 237, 249, 269, 291, 299, 339, 339, 354, 359, 370, 380, 392, 404, 408, 423, 445, 465, 488, 511, 535, 554, 569, 591, 620, 636, 655, 659, 662, 679, 757, 761, 777, 780, 842, 857, 916, 932]}, "dispersion_cm-1": {"(ζ, 0, 0)": {"ζ = 0": [0, 0, 0, 92, 101, 145, 167, 170, 209, 222, 246, 251, 260, 278, 294, 323, 335, 337, 341, 350, 363, 385, 385, 404, 413, 419, 436, 474, 485, 494, 538, 541, 564, 585, 631, 651, 652, 658, 675, 676, 751, 758, 780, 781, 848, 849, 910, 935], "ζ = 1/4*": [49, 72, 90, 102, 114, 131, 162, 189, 200, 213, 237, 249, 264, 280, 291, 306, 329, 337, 346, 361, 367, 380, 395, 403, 411, 418, 449, 463, 486, 500, 544, 551, 564, 576, 627, 645, 651, 661, 672, 678, 754, 762, 773, 781, 845, 854, 914, 932], "ζ = 1/2": [83, 94, 96, 110, 118, 147, 176, 196, 200, 212, 226, 237, 249, 269, 291, 299, 339, 339, 354, 359, 370, 380, 392, 404, 408, 423, 445, 465, 488, 511, 535, 554, 569, 591, 620, 636, 655, 659, 662, 679, 757, 761, 777, 780, 842, 857, 916, 932]}, "(0, ζ, 0)": {"ζ = 0": [0, 0, 0, 92, 101, 145, 167, 170, 209, 222, 246, 251, 260, 278, 294, 323, 335, 337, 341, 350, 363, 385, 385, 404, 413, 419, 436, 474, 485, 494, 538, 541, 564, 585, 631, 651, 652, 658, 675, 676, 751, 758, 780, 781, 848, 849, 910, 935], "ζ = 1/4*": [49, 72, 79, 106, 113, 126, 157, 185, 202, 223, 235, 243, 261, 276, 301, 309, 323, 336, 340, 353, 367, 380, 392, 405, 411, 415, 446, 455, 475, 502, 535, 549, 557, 577, 624, 646, 651, 664, 673, 681, 744, 757, 780, 781, 846, 856, 911, 936], "ζ = 1/2": [65, 76, 103, 107, 122, 143, 170, 181, 202, 205, 227, 244, 256, 282, 299, 310, 312, 329, 335, 355, 371, 374, 392, 395, 415, 423, 430, 459, 467, 516, 533, 535, 563, 576, 620, 640, 644, 667, 677, 678, 740, 755, 780, 782, 845, 861, 914, 936]}, "(0, 0, ζ)": {"ζ = 0": [0, 0, 0, 92, 101, 145, 167, 170, 209, 222, 246, 251, 260, 278, 294, 323, 335, 337, 341, 350, 363, 385, 385, 404, 413, 419, 436, 474, 485, 494, 538, 541, 564, 585, 631, 651, 652, 658, 675, 676, 751, 758, 780, 781, 848, 849, 910, 935], "ζ = 1/4*": [45, 50, 68, 97, 100, 135, 143, 184, 205, 222, 242, 252, 258, 276, 296, 314, 328, 338, 341, 349, 362, 380, 388, 398, 408, 416, 445, 463, 470, 501, 536, 550, 558, 581, 636, 649, 653, 660, 668, 679, 734, 758, 759, 797, 846, 851, 911, 935], "ζ = 1/2": [58, 90, 91, 95, 111, 116, 146, 150, 226, 227, 236, 250, 256, 257, 298, 304, 324, 337, 342, 349, 354, 372, 386, 393, 411, 413, 455, 456, 457, 502, 540, 551, 567, 568, 635, 650, 660, 660, 662, 678, 719, 755, 760, 794, 846, 850, 912, 934]}}, "density_of_states": {"bin_width_cm-1": 50, "percent_of_modes": [0, 5, 7, 5, 7, 7, 8, 9, 8, 4, 5, 5, 5, 7, 2, 6, 2, 2, 4], "percent_imaginary": "<0.1"}, "mean_frequency_cm-1": null, "zero_point_energy_meV_per_atom": null, "vibrational_entropy_J_per_K_mol_atoms": null, "isochoric_heat_capacity_J_per_K_mol_atoms": null}, "structure": {"cell": {"a": 5.241, "b": 5.25, "c": 6.937, "alpha": 104.21, "beta": 104.39, "gamma": 106.68}, "sites": [["Ca", "2i", 0.3356, 0.6391, 0.2927], ["Ir", "1a", 0, 0, 0], ["Ir", "1b", 0, 0, 0.5], ["B", "2i", 0.313, 0.6998, 0.7497], ["O", "2i", 0.0706, 0.9002, 0.2463], ["O", "2i", 0.1233, 0.6898, 0.8713], ["O", "2i", 0.2376, 0.415, 0.5771], ["O", "2i", 0.3309, 0.9083, 0.6396], ["O", "2i", 0.3972, 0.252, 0.105]], "relaxed_in": "r²SCAN", "starting_structure": "a calculated one from the Alexandria database"}, "ground_state": {"method": "r²SCAN", "program": "our DFT code", "energy_above_hull_meV_per_atom": 79, "magnetic_order": "antiferromagnetic"}, "notes_on_the_results": {"notes": ["There are imaginary modes at 1 of the 8 wavevectors that were calculated. The lowest calculated mode is 42i cm⁻¹ at q = (0, 1/2, 1/2). It has 40% of its kinetic energy on Ca, 33% on O and 25% on Ir. So in r²SCAN the crystal would distort at 0 K, but that functional can invent such a mode in a magnetic metal. In our test it gave a stable ferromagnet (hcp Co) a mode of about 250i cm⁻¹ in two codes, where PBEsol has a real one at 266 cm⁻¹.", "The sums over the modes don't count as values, since they need every mode to be real. With every imaginary mode taken as a real one of the same size, the sums over the zone give a mean frequency of 443 cm⁻¹, a zero-point energy of 82.5 meV per atom, and at 298 K an entropy of 15.6 and a heat capacity of 17.0 J/(K·mol of atoms). The lowest gap in the spectrum runs from 518 to 528 cm⁻¹.", "It's calculated as a metal, without LO–TO splitting, so if the real crystal has a gap, the top of each band of modes may be too low.", "The forces are those of its calculated antiferromagnetic order at 0 K.", "The remaining notes are on the crystal's structure and ground state.", "The crystal's relaxation began in space group C2/c with 16 atoms in the primitive cell, and didn't keep that symmetry.", "Against the structure on which the magnetic orders were first compared, the lowest one's relaxation shifts atoms by up to 0.34 Å.", "Spin–orbit coupling takes the ground state's density of states at the Fermi level from 0.19 to 0.24 per eV per atom.", "By the formula's charges, its Ir has four 5d electrons, and in an octahedron spin–orbit coupling usually leaves such an ion with no moment (J = 0). So the real crystal may well have no moments on Ir, and no order of them. In our tests K₂OsBr₆ and Ba₂YIrO₆ kept their moments even with the coupling, though both are really non-magnetic (Warzanowski et al., doi:10.1103/PhysRevB.108.125120, 2023; and Hammerath et al., arXiv:1707.06027, 2017)."]}, "run_times": {"this_property": ["Our DFT code, r²SCAN single point, 257 runs (spin-polarised): from 52 s (32 atoms, 144 k-points) to 6.0 min (64 atoms, 144 k-points) on 16 vCPUs (AMD EPYC), summing to 9.7 h.", "phonopy, phonon spectrum and thermal properties from given force constants (16 atoms): 3 s on 4 vCPUs (AMD EPYC).", "phonopy, phonon density of states from given force constants (16 atoms): 2 s on 4 vCPUs (AMD EPYC).", "phonopy, phonon dispersion from given force constants (16 atoms): 2 s on 4 vCPUs (AMD EPYC).", "Together these used 156 vCPU-hours."]}}